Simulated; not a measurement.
{"formula": "FeRh2Pt9", "space_group": "P4/mmm", "property": "Bader charges", "method": {"name": "r²SCAN, with Bader's analysis of the density", "program": "our DFT code", "known_error": "In our tests on over 100 crystals, our DFT code's and VASP's mean charges of an element differed by 0.01 e in the median, and by about 0.3 e at most, in perchlorates, where our DFT code's match a calculation with all the electrons."}, "notes": ["Sites are numbered by element in the order of the structure's list, and are given only where an element's atoms differ by 0.05 e or more.", "A Bader charge is not an oxidation state: in a salt it's usually smaller, and in an alloy it also counts how the atoms share the space.", "Our own script averages the atoms' charges, and gives any maximum of the density on a bond between two like atoms of a non-metal or metalloid to those atoms.", "Electrons between the atoms, as in an electride, count as an atom's unless the density has a maximum there.", "The values leave out spin–orbit coupling.", "The remaining notes are on the crystal's structure and ground state.", "r²SCAN puts the magnetic metals Cr, Fe and Co too low in energy beside many of their compounds, so one that has been made can seem unstable, most of all where that element is among its competing phases.", "r²SCAN can give a metal moments that are too large, or that the real one lacks, and can choose the wrong order."], "caution": "The crystal's structure or ground state is in some doubt; see the notes after the results.", "structure": {"cell": {"a": 3.899, "c": 11.712}, "sites": [["Fe", "1a", 0, 0, 0], ["Rh", "2g", 0, 0, 0.3376], ["Pt", "1c", 0.5, 0.5, 0], ["Pt", "2e", 0, 0.5, 0.5], ["Pt", "2h", 0.5, 0.5, 0.3291], ["Pt", "4i", 0, 0.5, 0.1623]], "relaxed_in": "r²SCAN", "starting_structure": "a calculated one from the Alexandria database"}, "values": {"mean_charges_e": {"Fe": 1.06, "Rh": 0.25, "Pt": -0.17}, "charges_of_unlike_sites_e": {"Pt1": -0.28, "Pt2": -0.08, "Pt3": -0.12, "Pt4": -0.22}, "mean_basin_volumes_Å3": {"Fe": 9.3, "Rh": 13.5, "Pt": 15.7}}, "ground_state": {"method": "r²SCAN", "program": "our DFT code", "energy_above_hull_meV_per_atom": 20, "magnetic_order": "antiferromagnetic", "kind_of_order_is_decided_in_this_method": false}, "notes_on_the_results": {"notes": ["The remaining notes are on the crystal's structure and ground state.", "The magnetic order is undecided, since the lowest states are too close to rank with confidence."]}, "run_times": {"this_property": ["Our DFT code, r²SCAN single point with Bader charges (24 atoms, 324 k-points, spin-polarised): 84 s on 16 vCPUs (AMD EPYC)."]}}